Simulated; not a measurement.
{"formula": "Ti3CO2", "space_group": "Fddd", "property": "orbital make-up of the electronic states", "method": {"name": "r²SCAN, with Löwdin's projections of the states", "program": "our DFT code", "known_error": "In our tests on 61 crystals, our DFT code and VASP agreed within 0.05 eV on a centre and 1 point on a share nine times in ten, but another choice of orbitals often changes a share by 10 to 60% of itself, and typically moves a centre by 0.1 eV, or by 0.3 for an early metal's d and 0.7 for a metal's p."}, "notes": ["Our DFT code projects the states on free atoms' orbitals, made orthogonal by Löwdin's method, and our own script averages over energy, so counts and shares are approximate.", "A shell's centre is the mean energy of the middle 80% of its filled states, over all its element's atoms, and its marks are the means around their 10% and 90% points. Its count includes its share of the bonds, so a formally empty shell has one too.", "What a shell has below the lowest energy that is counted, as in the 2s bands of N, O and F, is left out, so its count can be short.", "Energies are from the Fermi level, and states are counted down to −12 eV. A shell may have gaps between its marks, so its centre is a mean and needn't be a level. Weight in a distant band can pull a mark far out, and the centre too.", "Densities of states are of both spins, and are converged to about 5%, except beside narrow peaks and in dips. Those at the Fermi level are averaged over about 0.1 eV, so beside a steep edge they take in its tail.", "The rest of the states lies in shells that aren't named, such as most elements' outer s, or in no orbital, as between the atoms. Most metals' empty p shells aren't projected on, so their neighbours' counts and shares take in part of that weight."], "values": {"filled_shells": {"Ti 3d": {"electrons_per_atom": 2.6, "centre_eV": -3.55, "lower_mark_eV": -7.8, "upper_mark_eV": -0.4}, "C 2p": {"electrons_per_atom": 3.3, "centre_eV": -4.5, "lower_mark_eV": -6.0, "upper_mark_eV": -3.9}, "O 2p": {"electrons_per_atom": 5.0, "centre_eV": -7.26, "lower_mark_eV": -8.4, "upper_mark_eV": -5.6}}, "states_at_the_fermi_level_per_eV_per_atom": 0.4, "mean_states_per_eV_per_atom_in_ranges_from_the_fermi_level": {"−1.5 to 0 eV": 0.32, "−0.3 to 0 eV": 0.38, "0 to 0.3 eV": 0.47, "0 to 1.5 eV": 0.81}, "shares_at_the_fermi_level_percent": {"Ti 3d": 88, "O 2p": 7, "C 2p": 3, "the rest": 2}, "states_at_the_fermi_level_per_eV_per_atom_of_its_element": {"Ti 3d": 0.7, "C 2p": 0.061, "O 2p": 0.083}}, "structure": {"origin_choice": 2, "cell": {"a": 6.103, "b": 8.594, "c": 18.168}, "sites": [["Ti", "16e", 0.3524, 0.125, 0.125], ["Ti", "32h", 0.114, 0.3645, 0.2117], ["C", "16g", 0.125, 0.125, 0.0414], ["O", "16g", 0.125, 0.125, 0.376], ["O", "16g", 0.125, 0.125, 0.5431]], "relaxed_in": "r²SCAN", "starting_structure": "a calculated one from the Alexandria database"}, "ground_state": {"method": "r²SCAN", "program": "our DFT code", "energy_above_hull_meV_per_atom": 51, "magnetic_order": "none"}, "notes_on_the_results": {"notes": ["Within 1.5 eV of the Fermi level the density of states, per eV and atom and averaged over about 0.1 eV, is highest (1.73) at the upper end of that range. Within 1.5 eV of the Fermi level it is lowest (0.27) at −0.45 eV."]}, "run_times": {"this_property": ["Our DFT code, r²SCAN single point with density of states (24 atoms, 8×8×8 k-mesh, 14×14×14 k-mesh for the density of states): 1.7 min on 16 vCPUs (AMD EPYC)."]}}